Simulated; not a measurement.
{"formula": "Ta4Nb4Ru", "space_group": "I4/mmm", "property": "Bader charges", "method": {"name": "r²SCAN, with Bader's analysis of the density", "program": "our DFT code", "known_error": "In our tests on over 100 crystals, our DFT code's and VASP's mean charges of an element differed by 0.01 e in the median, and by about 0.3 e at most, in perchlorates, where our DFT code's match a calculation with all the electrons."}, "notes": ["A Bader charge is not an oxidation state: in a salt it's usually smaller, and in an alloy it also counts how the atoms share the space.", "Our own script averages the atoms' charges, and gives any maximum of the density on a bond between two like atoms of a non-metal or metalloid to those atoms.", "Electrons between the atoms, as in an electride, count as an atom's unless the density has a maximum there.", "The values leave out spin–orbit coupling."], "structure": {"cell": {"a": 9.813, "c": 3.249}, "sites": [["Ta", "8h", 0.3378, 0.3378, 0], ["Nb", "8i", 0.3323, 0, 0], ["Ru", "2a", 0, 0, 0]], "relaxed_in": "r²SCAN", "starting_structure": "a calculated one from the Alexandria database"}, "values": {"mean_charges_e": {"Ta": 0.23, "Nb": 0.11, "Ru": -1.39}, "mean_basin_volumes_Å3": {"Ta": 17.3, "Nb": 16.8, "Ru": 19.7}}, "ground_state": {"method": "r²SCAN", "program": "our DFT code", "energy_above_hull_meV_per_atom": 0, "magnetic_order": "none"}, "run_times": {"this_property": ["Our DFT code, r²SCAN single point with Bader charges (9 atoms, 648 k-points): 43 s on 4 vCPUs (AMD EPYC)."]}}